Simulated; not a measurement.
{"formula": "Pr2Br5", "space_group": "P2_1/m", "property": "effective masses", "method": {"name": "r²SCAN+rVV10 without spin–orbit coupling or phonons, as the bare bands' conductivity masses, averaged over each edge's carriers at 300 K", "program": "Our DFT code and BoltzTraP2 26.3.1", "known_error": "We have no test on magnets or on bands as narrow as its holes', whose masses depend strongly on the functional, and whose real carriers often hop as small polarons."}, "notes": ["A carrier's mass is the harmonic mean over directions.", "The distance to the next band is the least at one k-point, among the states within 0.1 eV of the edge.", "Real 4f levels, which are left out, can lie within the gap, and then take the place of a band edge.", "The moments are held in their order, which a real crystal may have lost at 300 K. Another order, even of nearly the same energy, can halve or double a heavy mass.", "Values are capped at 50 mₑ. A heavier mass is only rough, and the interpolation's noise can make it far too light.", "The remaining notes are on the crystal's structure and ground state.", "Pr is calculated as trivalent, with its 4f electrons held in the core, so their moment and levels are left out. Its PAW file is pslibrary's, regenerated with an added f projector that was set by agreement with VASP.", "r²SCAN+rVV10 can choose the wrong magnetic order, or give one to a crystal that really has none."], "caution": "The crystal's structure or ground state is in some doubt; see the notes after the results.", "structure": {"cell": {"a": 7.809, "b": 4.186, "c": 13.334, "beta": 91.17}, "sites": [["Pr", "2e", 0.0754, 0.25, 0.3404], ["Pr", "2e", 0.576, 0.25, 0.8387], ["Br", "2e", 0.149, 0.25, 0.1187], ["Br", "2e", 0.1711, 0.25, 0.7291], ["Br", "2e", 0.4568, 0.25, 0.3236], ["Br", "2e", 0.6509, 0.25, 0.0695], ["Br", "2e", 0.8072, 0.25, 0.51]], "relaxed_in": "r²SCAN+rVV10", "starting_structure": "a calculated one from the Materials Project"}, "values": {"electron_mass_mₑ": 1.9, "electron_masses_by_direction_mₑ": {"along b": 0.84, "at 6° from [10−1]": 3.1, "at 23° from [101]": 19}, "electron_density_of_states_mass_mₑ": 2.4, "effective_density_of_conduction_states_at_300_K_per_cm3": 9.4e+19, "distance_to_the_next_conduction_band_of_its_spin_eV": 0.01, "hole_mass_mₑ": 11, "hole_masses_by_direction_mₑ": {"along b": 4.3, "along [10−1]": 21, "at 28° from [101]": "over 50"}, "hole_density_of_states_mass_mₑ": 9.1, "effective_density_of_valence_states_at_300_K_per_cm3": 6.9e+20, "distance_to_the_next_valence_band_of_its_spin_eV": 0.0}, "ground_state": {"method": "r²SCAN+rVV10", "program": "our DFT code", "energy_above_hull_meV_per_atom": 0, "magnetic_order_without_4f_moments": "antiferromagnetic", "kind_of_order_is_decided_in_this_method": false}, "notes_on_the_results": {"notes": ["Holes: 4.35 mₑ along b, 21.2 along [10−1] and 390 at 28° from [101], with a harmonic mean of 10.7. Their density-of-states mass, with all bands and valleys, is 9.07 mₑ. At the edge's own wavevector, the next band of its spin lies 0.07 eV lower. Among the states within 0.1 eV of the edge, that vertical distance falls to zero.", "The magnetic cell is twice as large as the crystal's primitive cell. That folds the bands, so the next band can be the same one, brought from another wavevector.", "The remaining notes are on the crystal's structure and ground state.", "The magnetic order is undecided, since the lowest states are too close to rank with confidence.", "The gap depends on the order: in r²SCAN+rVV10 and on the same k-points, another state, with a net moment of 1.0 μB per formula unit, has a gap that is 0.24 eV narrower.", "Where a spin is spread over several atoms, as here, the gap in r²SCAN+rVV10 was typically about half of HSE06's in our tests."]}, "run_times": {"this_property": ["Our DFT code, r²SCAN+rVV10 single point with band energies, 6 runs (28 atoms, 48 k-points, spin-polarised): from 16 s (bands at 1 k-point) to 2.6 min (bands at 320 k-points) on 16 vCPUs (AMD EPYC), summing to 8.3 min.", "BoltzTraP2, band interpolation and Boltzmann transport (28 atoms, 8 bands, 361 irreducible k-points): 3 s on 4 vCPUs (Intel Xeon).", "Together these used 2.2 vCPU-hours."]}}